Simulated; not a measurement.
{"formula": "Ag2Rh2TiS6", "space_group": "C2/m", "property": "a calculation that gave no result", "of": {"calculation": "the study of a defect", "settings": {"put": "vacancy", "on": "Ti", "light": true}}, "method": {"name": "the study of a defect, for the crystal as relaxed in r²SCAN", "program": "VASP 6.6.1"}, "notes": ["The remaining notes are on the crystal's structure and ground state.", "r²SCAN puts Cu's and Ag's filled d levels too high, so such a compound's gap is typically 0.6 to 1.1 eV too narrow, and can close."], "structure": {"cell": {"a": 6.033, "b": 10.196, "c": 7.535, "beta": 117.27}, "sites": [["Ag", "4g", 0, 0.3223, 0], ["Rh", "4h", 0, 0.3323, 0.5], ["Ti", "2c", 0, 0, 0.5], ["S", "4i", 0.4509, 0, 0.7073], ["S", "8j", 0.0588, 0.1723, 0.2987]], "relaxed_in": "r²SCAN", "starting_structure": "a calculated one from the Alexandria database"}, "ground_state": {"method": "r²SCAN", "program": "our DFT code", "energy_above_hull_meV_per_atom": 64, "magnetic_order": "none"}, "notes_on_the_results": {"notes": ["The perfect supercell's relaxation ran out of time or didn't settle."]}, "run_times": {"this_calculation": ["Our DFT code, r²SCAN single point (11 atoms, 48 k-points): 5 s on 4 vCPUs (AMD EPYC).", "Our DFT code, HSE06 single point with band energies (11 atoms, 84 k-points, bands at 9 k-points): 2.8 min on 16 vCPUs (Intel Xeon).", "Our DFT code, r²SCAN single point with band energies (11 atoms, 100 k-points, bands at 4 k-points): 14 s on 4 vCPUs (Intel Xeon)."]}}